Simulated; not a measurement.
{"material": "amorphous Ge₅₆Ti₄₄ oxide", "nominal_atomic_percent": {"Ge": 18.67, "O": 66.67, "Ti": 14.67}, "how_its_cells_were_made": "The learned potential PET-MAD-S 1.6 cooled 6 melts of about 102 atoms (starting temperature 3200 to 3900 K) at 70 to 86 K/ps, with its pressure corrected to DFT's, to 45% of their starting temperature, and then to 300 K in a few ps. VASP, in r²SCAN+rVV10 without spin, then relaxed each glass's atoms and volume at 0 K. Springs kept the hot anions from pairing. So fast a quench leaves more disorder than a real glass has, and the composition may really crystallise or unmix.", "cell": "Number 6 of 6. One cell's values scatter about the glass's.", "atoms_in_the_cell": {"Ge": 19, "O": 68, "Ti": 15}, "structure": {"method": "A learned potential's quench, last relaxed in r²SCAN+rVV10 by our DFT code.", "cubic_cell_side_angstrom": 11.111, "positions_angstrom": {"Ge": [[7.23, 0.45, 3.68], [10.66, 3.84, 7.71], [3.17, 10.82, 0.16], [8.67, 4.01, 1.71], [4.95, 5.72, 11.1], [9.99, 0.06, 9.88], [1.35, 8.17, 4.88], [2.09, 4.8, 0.75], [7.32, 3.64, 4.43], [8.29, 5.74, 6.65], [2.65, 3.0, 7.33], [3.89, 8.06, 6.94], [3.58, 2.17, 1.83], [4.28, 8.48, 10.14], [10.38, 5.21, 10.54], [8.11, 0.83, 1.13], [9.31, 8.64, 5.9], [5.46, 6.96, 2.87], [10.33, 8.34, 11.1]], "O": [[4.97, 8.6, 2.6], [9.47, 10.1, 6.82], [2.83, 4.65, 5.13], [0.98, 1.69, 3.68], [6.96, 0.87, 10.74], [5.04, 6.27, 4.39], [0.48, 8.64, 1.17], [2.26, 8.22, 6.36], [4.71, 10.07, 10.79], [7.16, 6.95, 2.58], [8.26, 7.48, 6.82], [10.12, 3.34, 2.34], [8.68, 8.81, 4.25], [5.57, 10.71, 4.22], [8.96, 8.39, 1.06], [10.67, 6.88, 10.19], [9.62, 0.32, 0.45], [7.03, 10.89, 2.04], [2.31, 3.52, 1.96], [10.38, 0.81, 5.18], [2.15, 10.31, 9.95], [4.71, 5.91, 1.71], [10.29, 9.46, 9.76], [4.91, 0.97, 6.28], [8.82, 1.15, 2.91], [1.3, 11.01, 6.94], [7.32, 4.25, 2.77], [9.06, 5.28, 0.59], [5.45, 7.18, 10.25], [4.27, 0.62, 2.49], [1.21, 6.44, 4.38], [6.36, 2.01, 3.94], [0.7, 4.32, 10.94], [7.65, 0.05, 5.4], [7.34, 1.93, 7.24], [9.87, 6.38, 3.22], [10.15, 2.27, 7.25], [1.29, 4.06, 7.72], [3.74, 2.69, 3.63], [0.63, 9.76, 4.55], [5.02, 8.99, 6.0], [3.04, 10.99, 4.58], [5.92, 3.84, 5.56], [2.27, 2.21, 5.77], [2.81, 1.76, 8.53], [10.04, 5.19, 6.66], [0.2, 1.07, 9.43], [3.43, 4.91, 10.71], [8.77, 0.54, 8.73], [3.0, 7.83, 0.03], [9.8, 4.31, 9.16], [0.19, 3.97, 4.53], [8.77, 2.75, 4.96], [5.04, 2.82, 1.1], [2.73, 9.96, 1.63], [10.75, 7.64, 5.68], [2.88, 1.4, 0.37], [8.01, 5.31, 5.0], [4.22, 3.79, 7.3], [7.98, 2.67, 0.74], [6.28, 4.65, 10.69], [6.34, 10.5, 8.03], [3.85, 8.8, 8.5], [5.81, 2.43, 9.14], [7.25, 4.78, 7.71], [2.56, 8.41, 3.49], [1.71, 6.2, 1.69], [4.36, 6.39, 7.03]], "Ti": [[3.86, 9.94, 3.16], [9.13, 0.86, 6.53], [1.67, 0.37, 8.64], [10.74, 5.78, 4.7], [1.94, 3.32, 4.2], [6.23, 2.86, 10.95], [2.08, 7.99, 1.6], [5.92, 10.56, 6.23], [6.94, 0.83, 8.87], [4.47, 1.22, 4.5], [1.18, 0.25, 5.15], [4.44, 5.17, 5.69], [8.73, 7.72, 2.76], [10.21, 2.24, 3.82], [6.17, 3.32, 7.46]]}}, "density": {"method": "The volume that VASP's r²SCAN+rVV10 gave after the learned potential's quench.", "known_error": "It was 4% from the measured density (root mean square) in 45 oxide glasses and dense films.", "g_per_cm3": 3.86}, "thermal_conductivity": {"method": "Calculated by the harmonic theory of Allen and Feldman, in r²SCAN+rVV10 without spin, by our plane-wave PAW DFT code. That relaxed the cell's atoms again at its volume, to 0.003 eV/Å, and found its force constants by perturbation theory, at 500 eV and Γ. They were interpolated to 4×4×4 wavevectors, with the long-ranged forces of the Born charges. A mode's diffusivity sums its couplings to the others by the heat flux, and we gave that sum's delta function a Gaussian's standard deviation of 1.2 meV, which is four spacings of the lower half of the modes. The modes have Bose–Einstein statistics, and the structure is frozen at every temperature. Anharmonicity, the long free paths of sound waves, any electrons' heat and a film's interfaces are left out.", "known_error": "It usually reads low, and it failed its check on films. For about 55 bulk oxide glasses at room temperature, it gave a median 0.8 of the measured value, and 0.65 to 1.1 for eight in ten. About a quarter of those were measured as diffusivities, which we multiplied by our own heat capacities. For 19 oxide and nitride films the median was 0.8 too, but that range was 0.5 to 1.6, and it predicted the changes between one laboratory's films no better than assuming none. In–Zn and In–Ga–Zn oxides read 0.45 to 0.75, and no oxide of Hf or Zr could be checked. Other temperatures are nearly unchecked, and the cold values can be much lower still, as Si₃N₄'s was at 100 K.", "at_300_k_w_per_m_k": 0.786, "along_x_y_and_z_at_300_k_w_per_m_k": [0.753, 0.817, 0.789], "by_temperature_w_per_m_k": {"100 K": 0.414, "150 K": 0.56, "200 K": 0.661, "250 K": 0.733, "300 K": 0.786, "400 K": 0.856, "500 K": 0.896, "600 K": 0.922}}, "dielectric_response": {"method": "Perturbation theory in r²SCAN+rVV10 by our DFT code, on a shifted 2×2×2 mesh, with the ions' part from the harmonic modes at Γ. One soft mode can dominate that part in a cell.", "known_error": "These weren't themselves checked against measurements. In 356 oxide cells both constants were a median 2% above those of a method in VASP, whose static constant erred by about 25% against measured oxides. That one was 1.6 to 1.8 times too high for five of nine films with much La or Zr, and only 0.4 to 0.6 of the four highest measured constants, those of Nb₂O₅, SrTa₂O₆, LaLuO₃ and a bismuth borate.", "electronic_dielectric_constant": 3.67, "static_dielectric_constant": 12.0, "mean_born_charges_e": {"Ge": 3.73, "O": -2.05, "Ti": 4.56}}, "run_times": ["r²SCAN+rVV10 relaxation, perturbation theory with a field and Allen–Feldman sums in our DFT code (102 atoms): 630 s on 16 vCPUs (AMD EPYC)."]}